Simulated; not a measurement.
{"formula": "KCuMgSe2", "space_group": "P2/c", "property": "effective masses", "method": {"name": "r²SCAN+rVV10 without spin–orbit coupling or phonons, as the bare bands' conductivity masses, averaged over each edge's carriers at 300 K", "program": "The DFT code and BoltzTraP2 26.3.1", "known_error": "In our tests against HSE06 with spin–orbit coupling, r²SCAN's mean masses were 8% off for the electrons of 12 semiconductors and 13% off for the holes of nine, which were mostly too light."}, "notes": ["A carrier's mass is the harmonic mean over directions.", "The distance to the next band is the least at one k-point, among the states within 0.1 eV of the edge.", "Coordinates of k are in the reciprocal axes of the conventional cell.", "The remaining notes are on the crystal's structure and ground state.", "r²SCAN+rVV10 puts Cu's and Ag's filled d levels too high, so such a compound's gap is typically 0.6 to 1.1 eV too narrow, and can close."], "caution": "Some of these results are doubtful; see the notes after them.", "structure": {"cell": {"a": 7.58, "b": 5.686, "c": 6.321, "beta": 112.09}, "sites": [["K", "2e", 0, 0.2693, 0.25], ["Cu", "2b", 0.5, 0.5, 0], ["Mg", "2f", 0.5, 0.9998, 0.25], ["Se", "4g", 0.2697, 0.2239, 0.8959]], "relaxed_in": "r²SCAN+rVV10", "starting_structure": "a calculated one from the Alexandria database"}, "values": {"electron_mass_mₑ": 0.55, "electron_masses_by_direction_mₑ": {"at 10° from the normal to the bc plane": 0.41, "at 10° from c": 0.59, "along b": 0.77}, "electron_density_of_states_mass_mₑ": 0.75, "effective_density_of_conduction_states_at_300_K_per_cm3": 1.6e+19, "conduction_bottom_at": "Γ", "distance_to_the_next_conduction_band_eV": 0.15, "hole_mass_mₑ": 1.7, "hole_masses_by_direction_mₑ": {"at 2° from c": 0.9, "along b": 1.9, "at 2° from the normal to the bc plane": 6.1}, "hole_density_of_states_mass_mₑ": 2.7, "effective_density_of_valence_states_at_300_K_per_cm3": 1.1e+20, "valence_top_at": "Γ", "distance_to_the_next_valence_band_eV": 0.08}, "ground_state": {"method": "r²SCAN+rVV10", "program": "dft", "energy_above_hull_meV_per_atom": 48, "magnetic_order": "none"}, "notes_on_the_results": {"notes": ["HSE06 puts the conduction bottom near k = (0, 0.07, 0), so the electrons' masses may differ from these.", "HSE06 puts the valence top at zone-boundary point k = (0, 0.5, 0), so the holes' masses may differ from these.", "The remaining notes are on the crystal's structure and ground state.", "Another structure of this formula, one from our own calculations in space group I-4m2, lies 45 meV per atom below the crystal."]}, "run_times": {"this_property": ["r²SCAN+rVV10 single point with band energies, 6 runs (10 atoms, 36 k-points): from 8 s (bands at 70 k-points) to 40 s (bands at 320 k-points) on 16 vCPUs (Intel Xeon), summing to 2.1 min.", "r²SCAN+rVV10 single point with band energies (10 atoms, 36 k-points, bands at 1 k-point): 11 s on 4 vCPUs (Intel Xeon).", "BoltzTraP2, band interpolation and Boltzmann transport (10 atoms, 6 bands, 647 irreducible k-points): 20 s on 4 vCPUs (AMD EPYC).", "Together these used 36 vCPU-minutes."]}}